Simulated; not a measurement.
{"formula": "AgInS2", "space_group": "R-3m", "property": "point defect", "of": {"defect": "In on S's site"}, "method": {"name": "HSE06 supercell at one k-point, with the atoms held where r²SCAN left them after a search in PBEsol, and corrected for its size", "program": "VASP 6.6.1, with our DFT code for the band gap and the permittivities, and pydefect 0.10.1 for the correction", "known_error": "This sort of defect wasn't checked systematically, but donors' levels deeper than 0.1 eV were 0.3 eV from measured ones on average, and anion vacancies' 0.5 eV."}, "notes": ["Charges from +3 to −3 were calculated, in a supercell of 48 atoms whose images lie 10.2 Å apart. There, at one mean-value k-point, away from Γ, VASP relaxed 15 defect structures with PBEsol, and then, with r²SCAN, the best at each charge that the defect held. A relaxation stops, often at its first step in the second functional, once it is predicted to gain under 4 meV more in the first or 8 meV in the second, and that gain is counted. One that runs out of steps may have up to 50 meV left. The size correction (after Kumagai and Oba) uses a static permittivity of 17 to 28 by axis. Across a direct gap of only 0.43 eV that permittivity may be too large, and so the correction too small.", "A shallow level's depth isn't the hybrid's own, since the model takes its mass and permittivity from the study in r²SCAN.", "The remaining notes are on the crystal's structure and ground state.", "The measured crystal that matches it was made under high pressure, and may be only metastable at normal pressure.", "A real form can lie above another if it is made at high pressure or temperature. DFT can also misrank two forms, as r²SCAN puts rutile above anatase, and hcp Co above bcc.", "r²SCAN puts Cu's and Ag's filled d levels too high, so such a compound's gap is typically 0.6 to 1.1 eV too narrow, and can close."], "caution": "Some of these results are doubtful; see the notes after them.", "structure": {"cell": {"a": 3.787, "c": 19.266}, "sites": [["Ag", "3a", 0, 0, 0], ["In", "3b", 0, 0, 0.5], ["S", "6c", 0, 0, 0.2442]], "relaxed_in": "r²SCAN", "starting_structure": "a calculated one from the Materials Project"}, "values": {"host_band_gap_eV": 0.91, "stable_charges": [3, 2, 1, 0], "further_charges_may_be_stable": true, "transition_levels": [{"charges": "+3/+2", "above_valence_band_eV": 0.82, "below_conduction_band_eV": 0.09, "kind": "shallow donor"}, {"charges": "+2/+1", "above_valence_band_eV": 0.87, "below_conduction_band_eV": 0.04, "kind": "shallow donor"}, {"charges": "+1/0", "above_valence_band_eV": 0.9, "below_conduction_band_eV": 0.01, "kind": "shallow donor"}]}, "ground_state": {"method": "r²SCAN", "program": "our DFT code", "energy_above_hull_meV_per_atom": 44, "magnetic_order": "none"}, "notes_on_the_results": {"notes": ["VASP then ran HSE06 on three of the defect's structures and on the perfect cell, with the atoms held. Those are the states that were stable in r²SCAN or might become so, and the hybrid hasn't tested any other charge. The valence-band top is the perfect cell's highest level, moved by r²SCAN's step from its k-point to the true top, and the gap of 0.9 eV is HSE06's by our DFT code.", "As the Fermi level rises through the gap, the defect's charge goes from +3 to +2, then +1, then 0. (+3/+2) is shallow: no deeper state of its electron was found, and a hydrogen-like model with a calculated band mass of 0.43 free-electron masses binds it by roughly 0.09 eV. (+2/+1) is shallow: no deeper state of its electron was found, and a hydrogen-like model with a calculated band mass of 0.43 free-electron masses binds it by roughly 0.04 eV. (+1/0) is shallow: no deeper state of its electron was found, and a hydrogen-like model with a calculated band mass of 0.43 free-electron masses binds it by roughly 0.01 eV. No negative state was found to be stable in the gap.", "Counting from the valence-band top, the study from r²SCAN's energies, in the same gap, has (+3/+2) shallow, about 0.09 eV from the conduction-band bottom by a hydrogen-like model; (+2/+1) shallow, about 0.04 eV from the conduction-band bottom by a hydrogen-like model; (+1/0) shallow, about 0.01 eV from the conduction-band bottom by a hydrogen-like model.", "At a charge of +3, it has 3 S at 2.78 to 3.28 Å and 3 Ag at 2.90 to 2.98 Å, where S had 3 In at 2.65 Å and 3 Ag at 2.78 Å (of which 3 In are now 3.60 to 4.27 Å away), and lies 1.5 Å off the site, and one Ag atom has moved 1.6 Å away from the defect's site.", "In HSE06 some of the charge is in a band at a charge of +2, so that state is left out.", "These further numbers aren't settled. A state at a charge of +2 isn't counted, since some of the charge is in a band. If it is counted, then by HSE06's own states, at +3, +2 and +1, (+3/+2) lies 0.27 eV inside the conduction band. The energy of so spread an electron depends on the cell. At its one k-point, the perfect crystal's lowest empty level lies 0.63 eV above the conduction-band bottom, and the electron gains up to 0.14 eV by exchange with itself.", "No charge more positive than +3 was calculated, though it may reach one, so a level may be missing. Only the nearest neighbours are listed, so longer bonds may be left out.", "The remaining notes are on the crystal's structure and ground state.", "The crystal lies 44 meV per atom above another structure of this formula, a measured one (COD 1509402) in space group I-42d."]}, "run_times": {"this_property": ["Our DFT code, r²SCAN single point (4 atoms, 108 k-points): 2 s on 4 vCPUs (AMD EPYC).", "Our DFT code, HSE06 single point with band energies (4 atoms, 196 k-points, bands at 2 k-points): 20 s on 16 vCPUs (AMD EPYC).", "Our DFT code, HSE06 single point (4 atoms, 196 k-points): 10 s on 16 vCPUs (AMD EPYC).", "Our DFT code, r²SCAN single point with band energies (4 atoms, 256 k-points, bands at 4 k-points): 3 s on 4 vCPUs (AMD EPYC).", "Our DFT code, r²SCAN DFPT Γ-point phonons, permittivity and Born charges with their ground state (4 atoms, 500 k-points, 2,916-point k-mesh for the density and further k-points of its own for the field's response): 32 s on 16 vCPUs (AMD EPYC).", "pydefect, finite-size charge corrections, 18 runs: 2 to 3 s each on 4 vCPUs, summing to 42 s.", "Its runs, timed or not, include those on the perfect crystal, and the semilocal search for the defect's structures."]}}